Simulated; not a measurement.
{"formula": "La2TiO5", "space_group": "Pnma", "property": "Seebeck coefficient against doping and temperature", "of": {"carriers": "holes"}, "method": {"name": "Boltzmann equation at a constant relaxation time, on r²SCAN's bands with spin–orbit coupling", "program": "The DFT code and BoltzTraP2 26.3.1", "known_error": "In our only tests with gaps over 1 eV in r²SCAN, on three oxides and TiCoSb, whose gaps reach 2.2 eV, it fell short of all 14 measured coefficients, typically by a third. Our checks add no k-points between the lines that a note describes, so a value can occasionally be off by several times what they show, above all where many bands cross near an edge, as in a supercell."}, "notes": ["Each mass is that of one parabolic band with as many holes and the same conductivity or Seebeck coefficient.", "The values without an axis are for grains of all orientations side by side.", "While one sign of carrier conducts, the coefficient depends on how the relaxation time changes with energy, and not on its length. The second set of values has scattering in proportion to the density of states, which in doped crystals missed measurements by more, nearly always falling short, and sometimes had the wrong sign.", "Doping only moves the Fermi level in the static crystal's bands, which is crude at 10²¹ per cm³. Phonon drag and polarons are left out, and whether the crystal can be so doped or so heated isn't calculated.", "The remaining notes are on the crystal's structure and ground state.", "In a wide-gap oxide of Ti, V, Nb, Ta, Mo or W, the gap in r²SCAN is typically 0 to 15% below the measured edge of absorption, by our tests."], "caution": "Some of these results are doubtful; see the notes after them.", "values": {"net_doping_per_cm3": [1e+18, 1e+19, 1e+20, 1e+21], "seebeck_coefficient_microvolt_per_K": {"300 K": [717, 519, 321, 127], "600 K": [770, 572, 374, 174], "900 K": [802, 603, 405, 206]}, "seebeck_coefficient_with_scattering_by_density_of_states_microvolt_per_K": {"300 K": [685, 486, 290, 102], "600 K": [745, 546, 348, 150], "900 K": [780, 581, 383, 184]}, "seebeck_coefficient_by_axis_microvolt_per_K": {"a": {"300 K": [712, 514, 314, 114], "600 K": [795, 596, 399, 210], "900 K": [851, 653, 455, 262]}, "b": {"300 K": [726, 527, 330, 140], "600 K": [782, 583, 385, 186], "900 K": [810, 612, 414, 214]}, "c": {"300 K": [708, 509, 311, 110], "600 K": [752, 553, 354, 152], "900 K": [781, 582, 384, 183]}}, "conductivity_over_relaxation_time_1e18_per_ohm_m_s": {"300 K": [0.009, 0.09, 0.89, 8.0], "600 K": [0.0062, 0.062, 0.61, 5.5], "900 K": [0.0044, 0.044, 0.43, 3.9]}, "conductivity_over_relaxation_time_by_axis_1e18_per_ohm_m_s": {"a": {"300 K": [0.00086, 0.0086, 0.086, 0.73], "600 K": [0.00062, 0.0062, 0.061, 0.56], "900 K": [0.00052, 0.0052, 0.052, 0.5]}, "b": {"300 K": [0.014, 0.14, 1.4, 13], "600 K": [0.011, 0.11, 1.1, 9.9], "900 K": [0.0081, 0.08, 0.8, 7.4]}, "c": {"300 K": [0.012, 0.12, 1.1, 9.8], "600 K": [0.0071, 0.071, 0.69, 5.9], "900 K": [0.0045, 0.045, 0.45, 3.9]}}, "fermi_level_below_the_valence_band_top_eV": {"300 K": [-0.16, -0.1, -0.04, 0.04], "600 K": [-0.37, -0.25, -0.13, 0.0], "900 K": [-0.61, -0.43, -0.25, -0.06]}, "conductivity_mass_in_electron_masses": {"300 K": [3.1, 3.1, 3.2, 3.5], "600 K": [4.6, 4.6, 4.6, 5.2], "900 K": [6.4, 6.5, 6.5, 7.2]}, "seebeck_mass_in_electron_masses": {"300 K": [5.7, 5.7, 5.6, 4.9], "600 K": [4.3, 4.3, 4.2, 3.8], "900 K": [3.6, 3.6, 3.6, 3.4]}, "highest_power_factor_over_relaxation_time_1e10_W_per_m_K2_s": {"300 K": 15, "600 K": 17, "900 K": 17}, "doping_at_that_power_factor_per_cm3": {"300 K": 5e+20, "600 K": 8e+20, "900 K": 1e+21}, "seebeck_coefficient_at_that_power_factor_microvolt_per_K": {"300 K": 178, "600 K": 194, "900 K": 206}, "gap_of_these_bands_eV": 3.84}, "structure": {"cell": {"a": 11.038, "b": 3.929, "c": 11.431}, "sites": [["La", "4c", 0.096, 0.25, 0.2157], ["La", "4c", 0.1364, 0.25, 0.5608], ["Ti", "4c", 0.1935, 0.25, 0.8722], ["O", "4c", 0.0385, 0.25, 0.8299], ["O", "4c", 0.2264, 0.25, 0.0337], ["O", "4c", 0.2618, 0.25, 0.3758], ["O", "4c", 0.2811, 0.25, 0.7298], ["O", "4c", 0.4915, 0.25, 0.102]], "relaxed_in": "r²SCAN", "starting_structure": "a measured one from the Crystallography Open Database"}, "ground_state": {"method": "r²SCAN", "program": "dft", "energy_above_hull_meV_per_atom": 0, "magnetic_order": "none"}, "notes_on_the_results": {"notes": ["The bands have a gap of 3.84 eV, against a gap of 3.84 eV without spin–orbit coupling. r²SCAN puts empty f bands too low and filled ones too high, so these results would be unreliable if the narrow f bands of La lay near a band edge, which this calculation doesn't tell.", "Within 0.3 eV of their top, the valence bands have maxima at a point near k = (0.36, 0.31, 0) (2 valleys), at a point near k = (0.5, 0.32, 0) (2 valleys, 0.01 eV lower), at a point near k = (0, 0.36, 0.5) (2 valleys, 0.15 eV lower), at the zone-boundary point k = (0, 0.5, 0) (one valley, 0.16 eV lower) and further off at other points. Here k is in the reciprocal axes of the conventional cell. Valleys with a barrier of under 15 meV between them count as one. Where two bands cross, the interpolation can make the crossing look like a valley.", "The sums count the calculated bands' states within 1.2 eV of the band edges, with BoltzTraP2's limit on the Fermi function's argument (fd._FD_XMAX) set to 60. For the second set, our script finds the mean squared velocity at each energy in bins of 0.005 meV, on up to eight randomly shifted k-meshes.", "BoltzTraP2 interpolated the bands from 210 k-points that symmetry leaves distinct, and misses further points near the edges by about 2 meV. The crystal's lattice planes lie up to 11.4 Å apart, so each k-point near a band edge was put on a line of 12 across the zone, at right angles to those planes. As a check, the sums were repeated with lines of half as many, and with a Fourier series that is smoother from one line to the next, each time with other random shifts. That changes the given tables of Seebeck coefficients and conductivities by 4% or less, with a coefficient's size taken as at least 86 μV/K and at most 500.", "The highest power factor is sought among the dopings of 10¹⁷ to 10²¹ per cm³ that give the coefficient the carriers' own sign, and leave the Fermi level within 0.5 eV of the gap. At 900 K it is still rising at one of those limits."]}, "run_times": {"this_property": ["r²SCAN+SOC single point with band energies, 3 runs (32 atoms, 20 k-points): from 67 s (bands at 24 k-points) to 8.4 min (bands at 144 k-points) on 16 vCPUs, summing to 12 min.", "BoltzTraP2, band interpolation and Boltzmann transport, 3 runs (32 atoms, 40 bands): from 42 s (108 irreducible k-points) to 50 s (210 irreducible k-points) on 4 vCPUs (Intel Xeon), summing to 2.3 min.", "BoltzTraP2, band interpolation and search for valleys (32 atoms, 40 bands, 72 irreducible k-points): 3 s on 4 vCPUs (AMD EPYC).", "Together these used 3.3 vCPU-hours."]}}